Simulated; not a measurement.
{"formula": "Ta2Rh5Pt", "space_group": "Pbam", "property": "relaxed structure and formation energy", "method": {"name": "r²SCAN", "program": "dft", "known_error": "On alloys and other crystals with few anions or none in our tests, it missed measured formation enthalpies by 0.05 eV per atom and volumes by 1.5% on average. Its competing phases and elements may have used any of our builds. Put on one zero, their energies agreed within 0.13 meV per atom in nine of ten, but about one magnetic run in fifty ended in another state."}, "notes": ["A learned potential took the relaxation's first steps, and DFT finished it. No distortion of lower symmetry was looked for, except any that an order of spins or orbitals brings, so the crystal may be unstable against one.", "The values with spin–orbit coupling rest on a further run, with no atom moved. All the others leave it out.", "The hull is built from a list of measured and predicted phases of these elements, in the same method. Most of those were relaxed by a learned potential and then loosely by DFT, which in a few left the potential's cell as it was.", "In our tests the cohesive energies of 22 transition metals missed by 0.4 eV per atom on average, and a compound carries its elements' errors in proportion.", "The states at the Fermi level are averaged over about 0.1 eV.", "A label such as Rh1 counts that element's sites, in the structure's order.", "The formation energy is relative to bcc Ta, fcc Rh and fcc Pt.", "Our list of phases has no other structure of this formula, so none was compared."], "values": {"formation_energy_eV_per_atom": -0.692, "energy_above_hull_meV_per_atom": 0, "cohesive_energy_eV_per_atom": 6.79, "band_gap_eV": 0.0, "states_at_fermi_level_per_eV_per_atom": 0.55, "unenhanced_sommerfeld_coefficient_mJ_per_K2_per_mol_of_atoms": 1.29, "density_g_per_cm3": 15.24, "volume_Å3_per_atom": 14.6, "magnetic_order": "none", "formation_energy_with_spin_orbit_eV_per_atom": -0.692, "band_gap_with_spin_orbit_eV": 0.0, "states_at_fermi_level_with_spin_orbit_per_eV_per_atom": 0.54, "dimensions_of_bonding": 3, "is_polar": false, "nearest_neighbours_Å": {"Ta–Rh": 2.7, "Rh–Rh": 2.73, "Rh–Pt": 2.74}, "neighbours": {"Ta": "10 Rh at 2.70 to 2.78 Å and 2 Pt at 2.79 Å [cuboctahedron]", "Rh1": "6 Rh (2 at 2.73 and 4 at 2.75 Å), 2 Pt at 2.74 Å and 4 Ta at 2.74 Å [cuboctahedron]", "Rh2": "4 Ta (2 at 2.70 and 2 at 2.78 Å), 6 Rh (2 at 2.73 and 4 at 2.75 Å) and 2 Pt at 2.75 Å [cuboctahedron]", "Rh3": "4 Ta (2 at 2.72 and 2 at 2.74 Å), 7 Rh (3 at 2.73, 2 at 2.74 and 2 at 2.75 Å) and 1 Pt at 2.74 Å [cuboctahedron]", "Pt": "8 Rh (4 at 2.74 and 4 at 2.75 Å) and 4 Ta at 2.79 Å [cuboctahedron]"}, "shortest_distances_of_other_pairs_Å": {"Ta–Ta": 3.83, "Pt–Pt": 3.89}, "lowest_mixture_of_other_formulas": [{"formula": "TaRh3", "space_group": "Pm-3m", "share_of_atoms": 0.5, "formation_energy_eV_per_atom": -0.649, "structure_is_from": "the Materials Project"}, {"formula": "TaRh2Pt", "space_group": "P4/mmm", "share_of_atoms": 0.5, "formation_energy_eV_per_atom": -0.722, "structure_is_from": "OQMD"}], "energy_above_that_mixture_meV_per_atom": -6}, "structure": {"cell": {"a": 5.475, "b": 10.954, "c": 3.894}, "sites": [["Ta", "4g", 0.2414, 0.1279, 0], ["Rh", "2b", 0, 0, 0.5], ["Rh", "4g", 0.2485, 0.3742, 0], ["Rh", "4h", 0.0042, 0.7505, 0.5], ["Pt", "2d", 0, 0.5, 0.5]], "relaxed_in": "r²SCAN", "before_relaxation": {"source": "a guess, made by putting other elements into another crystal's structure, and relaxing or resizing it with learned potentials", "space_group": "Pbam", "cell": {"a": 5.482, "b": 10.963, "c": 3.898}, "sites": [["Ta", "4g", 0.2417, 0.1277, 0], ["Rh", "2b", 0, 0, 0.5], ["Rh", "4g", 0.2477, 0.3743, 0], ["Rh", "4h", 0.0054, 0.75, 0.5], ["Pt", "2d", 0, 0.5, 0.5]]}}, "notes_on_the_results": {"notes": ["The relaxed crystal is itself among the listed phases, one built by analogy with a form of Ta₂NiRh₅.", "No lower state came from starting with parallel or opposed spins."]}, "run_times": {"relaxation_and_ground_state": ["The learned potential PET-MAD, first guess at the structure, which DFT may not use (16 atoms): 16 s on 4 vCPUs (AMD EPYC).", "r²SCAN single point, 2 runs (16 atoms): 21 s (140 k-points, light settings) and 29 s (48 k-points, spin-polarised) on 4 vCPUs (Intel Xeon).", "r²SCAN single point, 10 runs (16 atoms): from 7 s to 27 s (both of those: 140 k-points, spin-polarised, light settings) on 16 vCPUs, summing to 2.6 min.", "r²SCAN relaxation, 2 runs (16 atoms): 8 s (180 k-points, 5 steps) and 28 s (378 k-points, 3 steps) on 16 vCPUs.", "r²SCAN single point with band energies (16 atoms, 180 k-points, bands at 183 k-points): 14 s on 16 vCPUs (AMD EPYC).", "r²SCAN single point with density of states (16 atoms, 108 k-points, 864-point k-mesh for the density of states): 10 s on 16 vCPUs (AMD EPYC).", "r²SCAN+SOC single point with density of states (16 atoms, 108 k-points, 864-point k-mesh for the density of states): 39 s on 16 vCPUs (AMD EPYC).", "Together these used 73 vCPU-minutes."]}}